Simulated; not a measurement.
{"formula": "RbLaF4", "space_group": "P4/mmm", "property": "orbital make-up of the electronic states", "method": {"name": "r²SCAN, with Löwdin's projections of the states", "program": "our DFT code", "known_error": "In our tests on 61 crystals, our DFT code and VASP agreed within 0.05 eV on a centre and 1 point on a share nine times in ten, but another choice of orbitals often changes a share by 10 to 60% of itself, and typically moves a centre by 0.1 eV, or by 0.3 for an early metal's d and 0.7 for a metal's p."}, "notes": ["Our DFT code projects the states on free atoms' orbitals, made orthogonal by Löwdin's method, and our own script averages over energy, so counts and shares are approximate.", "A shell's centre is the mean energy of the middle 80% of its filled states, over all its element's atoms, and its marks are the means around their 10% and 90% points. Its count includes its share of the bonds, so a formally empty shell has one too.", "What a shell has below the lowest energy that is counted, as in the 2s bands of N, O and F, is left out, so its count can be short.", "Energies are from the valence-band top, and states are counted down to −12 eV, or −17 for Rb 4p. A shell may have gaps between its marks, so its centre is a mean and needn't be a level. Weight in a distant band can pull a mark far out, and the centre too.", "The shares of the highest filled and the lowest empty state are means over any states that are degenerate with them. Those within 0.3 eV can differ, since a flatter band nearby can outweigh that state.", "The rest of the states lies in shells that aren't named, such as most elements' outer s, or in no orbital, as between the atoms. Most metals' empty p shells aren't projected on, so their neighbours' counts and shares take in part of that weight.", "The d shell of La is wide enough to take in part of the neighbours' states, so its weight in the filled states can be too high.", "The f shell of La is empty in the free atom, so its count is mixed in from other states, and its weight in the filled states depends much on the projection.", "r²SCAN puts the empty f levels of La too low, so their share of the lowest empty states can be too high.", "These states are calculated without spin–orbit coupling, which would split Rb 4p.", "The remaining notes are on the crystal's structure and ground state.", "The gap of a halide in r²SCAN is typically 25 to 35% too narrow, by our tests."], "values": {"filled_shells": {"Rb 4p": {"electrons_per_atom": 6.0, "centre_eV": -6.57, "lower_mark_eV": -6.8, "upper_mark_eV": -6.1}, "La 5d": {"electrons_per_atom": 0.9, "centre_eV": -1.77, "lower_mark_eV": -2.1, "upper_mark_eV": -1.1}, "La 4f": {"electrons_per_atom": 0.2, "centre_eV": -0.91, "lower_mark_eV": -1.7, "upper_mark_eV": -0.4}, "F 2p": {"electrons_per_atom": 5.6, "centre_eV": -1.01, "lower_mark_eV": -1.9, "upper_mark_eV": -0.4}}, "shares_within_0.3_eV_of_the_valence_band_top_percent": {"F 2p": 99, "the rest": 1}, "shares_within_0.3_eV_of_the_conduction_band_bottom_percent": {"La 4f": 96, "La 5d": 2, "F 2p": 1, "the rest": 1}, "shares_of_the_highest_filled_state_percent": {"F 2p": 100}, "shares_of_the_lowest_empty_state_percent": {"La 4f": 89, "the rest": 11}}, "structure": {"cell": {"a": 4.097, "c": 6.542}, "sites": [["Rb", "1a", 0, 0, 0], ["La", "1d", 0.5, 0.5, 0.5], ["F", "4i", 0, 0.5, 0.2962]], "relaxed_in": "r²SCAN", "starting_structure": "a calculated one from the Alexandria database"}, "ground_state": {"method": "r²SCAN", "program": "our DFT code", "energy_above_hull_meV_per_atom": 24, "magnetic_order": "none"}, "notes_on_the_results": {"notes": ["The highest energy at which Rb 4p holds most of the states is −6.35 eV, and the next band begins 4.05 eV above that.", "The remaining notes are on the crystal's structure and ground state.", "The crystal lies 24 meV per atom above another structure of this formula, a measured one (COD 4328355) in space group Pnma."]}, "run_times": {"this_property": ["Our DFT code, r²SCAN single point with density of states (6 atoms, 144 k-points, 1,764-point k-mesh for the density of states): 14 s on 4 vCPUs (Intel Xeon)."]}}